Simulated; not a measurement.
{"series": "Ions by the loss of X from In(PH3)X3, in the gas", "what_changes": "the ligand X", "about": "These values are gathered from the members' own records, and the series may have further members that aren't given here. A pair of members is compared in the methods that have both. The methods disagree on it if two put it in opposite orders, each by more than any stated margin, and it's otherwise too close to tell if one is within that margin. Signs are counted likewise. A percentage is null where the mean size is within the margin. Agreement between methods doesn't show that they're right.", "quantities": [{"quantity": "the threshold at 0 K of dissociative attachment, with the electron on what is lost, in eV"}, {"quantity": "the threshold at 0 K of dissociative ionisation, in eV", "methods_and_checks": ["A threshold is the least energy that an electron has to bring for the parts at rest, with no barrier or resonance calculated, and a negative one means that the step gives out energy. Single points in PySCF, in a triple-zeta basis with diffuse functions (quadruple zeta for CCSD(T)), on ωB97X-D3(BJ) structures, with a shared spin–orbit shift and, unless the value is vertical, zero-point energy. A member may never have been made. Each ion has the lowest form that any start reached. Other isomers weren't searched for, and may lie lower. The check that follows covers only the members that are marked as within it. On 16 measured thresholds of dissociative ionisation (of halomethanes, three hydrides and three carbonyls), ωB97M-V is off by a mean of 0.25 eV (2.1%), which passes the limit of 3% that was set beforehand, as do its trends."], "members": [{"member": "e⁻ + InH3(PH3) → InH2(PH3)⁺ + H + 2 e⁻ (X = H)", "ωB97M-V": 8.94, "PBE0-D3(BJ)": 8.8, "r²SCAN-D4": 8.91, "B2GP-PLYP-D3(BJ)": 8.78, "CCSD(T)": 8.94}, {"member": "e⁻ + InMe3(PH3) → InMe2(PH3)⁺ + CH3 + 2 e⁻ (X = Me)", "ωB97M-V": 8.05, "PBE0-D3(BJ)": 7.88, "r²SCAN-D4": 7.79, "B2GP-PLYP-D3(BJ)": 7.91, "CCSD(T)": 8.06}, {"member": "e⁻ + InCl3(PH3) → InCl2(PH3)⁺ + Cl + 2 e⁻ (X = Cl)", "ωB97M-V": 10.92, "PBE0-D3(BJ)": 10.84, "r²SCAN-D4": 10.93, "B2GP-PLYP-D3(BJ)": 10.86, "CCSD(T)": 10.92}], "agreement": {"margin": 0.05, "all methods": {"on_each_member's_sign": {"agree": 3, "disagree": 0}, "on_each_pair's_order": {"agree": 3, "disagree": 0}}, "PBE0-D3(BJ) against ωB97M-V": {"on_each_member's_sign": {"agree": 3, "disagree": 0}, "on_each_pair's_order": {"agree": 3, "disagree": 0}, "mean_difference": -0.13, "mean_absolute_difference_as_percent_of_the_mean_size": 1.4, "mean_absolute_difference_in_changes_between_members_as_percent_of_their_mean_size": 3.1}, "r²SCAN-D4 against ωB97M-V": {"on_each_member's_sign": {"agree": 3, "disagree": 0}, "on_each_pair's_order": {"agree": 3, "disagree": 0}, "mean_difference": -0.0933, "mean_absolute_difference_as_percent_of_the_mean_size": 1.1, "mean_absolute_difference_in_changes_between_members_as_percent_of_their_mean_size": 9.4}, "B2GP-PLYP-D3(BJ) against ωB97M-V": {"on_each_member's_sign": {"agree": 3, "disagree": 0}, "on_each_pair's_order": {"agree": 3, "disagree": 0}, "mean_difference": -0.12, "mean_absolute_difference_as_percent_of_the_mean_size": 1.3, "mean_absolute_difference_in_changes_between_members_as_percent_of_their_mean_size": 3.5}, "CCSD(T) against ωB97M-V": {"on_each_member's_sign": {"agree": 3, "disagree": 0}, "on_each_pair's_order": {"agree": 3, "disagree": 0}, "mean_difference": 0.00333, "mean_absolute_difference_as_percent_of_the_mean_size": 0.0, "mean_absolute_difference_in_changes_between_members_as_percent_of_their_mean_size": 0.3}}}, {"quantity": "the threshold at 0 K of dissociative attachment, with the electron on what remains, in eV"}]}